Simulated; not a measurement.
{"formula": "AgZn3InS5", "space_group": "P1", "property": "point defect", "of": {"defect": "Mn on Zn's site", "site": ["Zn", "1a", 0.4951, 0.9396, 0.7926]}, "method": {"name": "HSE06 supercell at one k-point, with the atoms held where r²SCAN left them after a search in PBEsol, and corrected for its size", "program": "VASP 6.6.1, with our DFT code for the band gap and the permittivities, and pydefect 0.10.1 for the correction", "known_error": "Twelve levels of V to Ni in five semiconductors, none an oxide or halide, lay 0.2 eV too near the valence band on average and up to 0.75."}, "notes": ["VASP then ran HSE06 on four of the defect's structures and on the perfect cell, with the atoms held. Those are the states that were stable in r²SCAN or might become so, with any other spin that lay lowest in PBEsol but that neither of the two could hold, and the hybrid hasn't tested any other charge. The valence-band top is the perfect cell's highest level, moved by r²SCAN's step from its k-point to the true top, and the gap of 2.4 eV is HSE06's by our DFT code.", "Where Mn has a partly filled d or f shell, its levels are less sure, since its structures and spins come from semilocal functionals, and a hybrid too can misplace such a shell.", "Only the nearest neighbours are listed, so longer bonds may be left out.", "The remaining notes are on the crystal's structure and ground state.", "r²SCAN puts Cu's and Ag's filled d levels too high, so such a compound's gap is typically 0.6 to 1.1 eV too narrow, and can close."], "caution": "Some of these results are doubtful; see the notes after them.", "values": {"host_band_gap_eV": 2.41, "stable_charges": [0], "transition_levels": []}, "structure": {"cell": {"a": 6.433, "b": 6.788, "c": 10.397, "alpha": 70.84, "beta": 89.95, "gamma": 89.91}, "sites": [["Ag", "1a", 0, 0, 0], ["Ag", "1a", 0.498, 0.5224, 0.6046], ["Zn", "1a", 0.0013, 0.1942, 0.5921], ["Zn", "1a", 0.4951, 0.9396, 0.7926], ["Zn", "1a", 0.4966, 0.3366, 0.0077], ["Zn", "1a", 0.496, 0.1272, 0.4069], ["Zn", "1a", 0.9893, 0.3921, 0.2111], ["Zn", "1a", 0.9945, 0.8012, 0.4052], ["In", "1a", 0.4966, 0.7371, 0.1987], ["In", "1a", 0.9962, 0.603, 0.803], ["S", "1a", 0.3585, 0.8151, 0.3969], ["S", "1a", 0.3602, 0.1768, 0.5982], ["S", "1a", 0.3605, 0.3867, 0.2072], ["S", "1a", 0.3802, 0.6019, 0.8181], ["S", "1a", 0.3932, 0.0177, 0.9891], ["S", "1a", 0.8579, 0.9498, 0.785], ["S", "1a", 0.8591, 0.3456, 0.0143], ["S", "1a", 0.8622, 0.1266, 0.4004], ["S", "1a", 0.8807, 0.7168, 0.2165], ["S", "1a", 0.8926, 0.5239, 0.596]], "relaxed_in": "r²SCAN", "starting_structure": "a calculated one from the Materials Project"}, "ground_state": {"method": "r²SCAN", "program": "our DFT code", "energy_above_hull_meV_per_atom": 15, "magnetic_order": "none"}, "notes_on_the_results": {"notes": ["Charges from +3 to −1 were calculated, in a supercell of 80 atoms whose images lie 12.2 Å apart. There, at one mean-value k-point, away from Γ, VASP relaxed 26 defect structures with PBEsol, and then, with r²SCAN, the best at each charge that the defect held. A relaxation stops, often at its first step in the second functional, once it is predicted to gain under 4 meV more in the first or 8 meV in the second, and that gain is counted. One that runs out of steps may have up to 50 meV left. The size correction (after Kumagai and Oba) uses a static permittivity of 8.7 to 9.1 by axis. Of three sites it is on the one that is lowest at a charge of +3, by 0.20 and 0.34 eV in PBEsol. Its other charges were started only there, and on another site its levels may differ. Of the six sites that Zn has, only three were calculated.", "The defect is neutral at every Fermi level, with no level found in the gap. No positive state was found to be stable in the gap (though the crossing (+1/0) lies only 0.10 eV inside the valence band). No negative state was found to be stable in the gap.", "Counting from the valence-band top, the study from r²SCAN's energies, in the same gap, has (+1/0) at 0.35 eV.", "At a charge of 0, with five unpaired electrons and 97% of the atoms' spin on one Mn, it has 4 S at 2.38 to 2.42 Å, where Zn had 4 S at 2.30 to 2.36 Å.", "In HSE06 some of the charge is in a band at a charge of −1, so that state is left out.", "HSE06 often makes so wide a gap too narrow, by a few tenths of an eV or, in the widest, by over 2 eV, so levels may lie further from one edge or both than is given, and one just inside the true gap may be missed."]}, "run_times": {"this_property": ["Our DFT code, r²SCAN single point (20 atoms, 24 k-points): 15 s on 4 vCPUs (AMD EPYC).", "Our DFT code, HSE06 single point (20 atoms, 24 k-points): 79 s on 32 vCPUs (AMD EPYC).", "Our DFT code, r²SCAN single point with band energies (20 atoms, 54 k-points, bands at 4 k-points): 31 s on 4 vCPUs (AMD EPYC).", "Our DFT code, r²SCAN DFPT Γ-point phonons, permittivity and Born charges with their ground state (20 atoms, 36 k-points, further k-points of its own for the field's response): 11 s on one H100 GPU.", "pydefect, finite-size charge corrections, 31 runs: 1 to 4 s each on 4 vCPUs, summing to 65 s.", "Its runs, timed or not, include those on the perfect crystal, and the semilocal search for the defect's structures."]}}